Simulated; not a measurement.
{"formula": "YFeO3", "space_group": "Pnma", "property": "a magnetic insulator's quasiparticle gap, and each spin's band edges", "method": {"name": "spin-polarised G₀W₀, starting from the crystal as relaxed in r²SCAN+U (U = 2.5 eV on Fe)", "program": "VASP 6.6.1; our DFT code", "settings": {"start": "HSE06"}, "as_run": ["G₀W₀ from HSE06, by VASP, on its structure and magnetic order from r²SCAN+U, with the screening's full dependence on frequency and without spin–orbit coupling or phonons. The d orbitals of Fe are filled as in the ground state, but neither HSE06 nor G₀W₀ has a U.", "The shifts are those of like states in self-consistent r²SCAN+U, at the edges' k-points and others near them in energy. That run has a U of 4 eV, starts from the collinear filling of the d orbitals, and tries no other."], "by_quantity": ["band gap, least direct gap: G₀W₀ from HSE06", "band gap: G₀W₀ from HSE06 with spin–orbit coupling"], "spin_orbit_shift_from": {"band gap": "r²SCAN+U"}, "in_general": "One step of many-body perturbation theory corrects each spin's band edges, in the ground state's magnetic order. Multiplets and phonons are left out, as is spin–orbit coupling unless named. Against 15 magnets' measured, mostly optical gaps, G₀W₀ from r²SCAN missed by 0.35 eV on average. From HSE06 it was near for Mn²⁺, and otherwise 0.8–1.8 eV too wide. In one more, nearly gapless in r²SCAN, both were far too narrow. VASP calculates every self-energy. Our own scripts extrapolate its results in mesh and basis, carry the basis's effect from state to state by a fit, interpolate between k-points, and add spin–orbit shifts from r²SCAN+U, or else PBEsol+U.", "caveats": ["In tests on several magnets, a second GW code with other pseudopotentials gave gaps up to 0.6 eV wider or narrower, which the stated numerical error doesn't cover."]}, "notes": ["G₀W₀ from HSE06, by VASP, on its structure and magnetic order from r²SCAN+U, with the screening's full dependence on frequency and without spin–orbit coupling or phonons. The d orbitals of Fe are filled as in the ground state, but neither HSE06 nor G₀W₀ has a U."], "structure": {"cell": {"a": 5.601, "b": 7.629, "c": 5.285}, "sites": [["Y", "4c", 0.0687, 0.25, 0.4811], ["Fe", "4a", 0, 0, 0], ["O", "4c", 0.459, 0.25, 0.6127], ["O", "8d", 0.1958, 0.558, 0.6929]], "relaxed_in": "r²SCAN+U (U = 2.5 eV on Fe)", "starting_structure": "a measured one from the Crystallography Open Database"}, "values": {"band_gap_by_G₀W₀_from_HSE06_in_eV": 4.42, "least_direct_gap_within_one_spin_by_G₀W₀_from_HSE06_in_eV": 4.42, "splitting_of_the_conduction_edge_between_the_spins_by_G₀W₀_from_HSE06_in_eV": 0, "splitting_of_the_valence_edge_between_the_spins_by_G₀W₀_from_HSE06_in_eV": 0, "edges_in_opposite_spins_by_G₀W₀_from_HSE06": false, "band_gap_of_the_HSE06_run_from_which_G₀W₀_starts_in_eV": 3.65, "margin_from_the_conduction_edge_up_to_the_lowest_empty_d_level_by_G₀W₀_from_HSE06_in_eV": 0, "band_gap_by_G₀W₀_from_HSE06_with_spin–orbit_coupling_in_eV": 4.35, "splitting_of_the_conduction_edge_between_the_spins_by_G₀W₀_from_HSE06_with_spin–orbit_coupling_in_eV": 0, "margin_from_the_conduction_edge_up_to_the_lowest_empty_d_level_by_G₀W₀_from_HSE06_with_spin–orbit_coupling_in_eV": 0}, "notes_on_the_results": {"notes": ["Band gap by G₀W₀: 4.42 eV, direct, at the zone-boundary point k = (0, 0.5, 0.5). Other k-points, in another valley or along a flat band, lie so near an edge in energy that whether the gap is direct is too close to tell. Here k is in the reciprocal axes of the conventional cell.", "By their charge within the atoms' spheres, the states at the top are 60% O p and 22% Fe d, and those at the bottom 74% Fe d. In these runs HSE06's own gap is 3.65 eV. The electrons' permittivity ε∞, in the RPA on HSE06's orbitals, is 4.3 on the finest mesh. The quasiparticles' weights Z are 0.78 at the top and 0.73 at the bottom.", "Convergence: meshes of 4 and 8 k-points, with the screening and the empty bands cut off at 100 eV, put the two edge states 4.61 eV apart. Extrapolating the mesh changes that by −0.01 eV, and extrapolating the basis by −0.19 eV. These steps are numerical, and only their sum is G₀W₀'s gap. The basis's effect was found by G₀W₀ from r²SCAN+U on a coarse mesh, with cutoffs of up to 360 eV, and carried to these states by a fit on their orbitals. The gap's numerical error is about ±0.14 eV, mostly from the basis.", "With spin–orbit coupling and the spins along c, the gap is 4.35 eV. The shifts are those of like states in self-consistent r²SCAN+U, at the edges' k-points and others near them in energy. That run has a U of 4 eV, starts from the collinear filling of the d orbitals, and tries no other."], "on_the_method": {"caveats": ["The gap's numerical error is about ±0.14 eV, mostly from the basis."], "uncertainty_of_the_calculation": {"band gap": "0.14 eV"}}}, "run_times": {"this_calculation": ["Our DFT code, r²SCAN+U single point with band energies (20 atoms, 180 k-points, bands at 1 k-point, spin-polarised): 31 s on 16 vCPUs (AMD EPYC)."]}}